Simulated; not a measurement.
{"formula": "Ti5AuAl2", "space_group": "I4/mmm", "property": "electric field gradients and quadrupole couplings", "method": {"name": "r²SCAN", "program": "dft", "known_error": "These runs use the DFT code's usual PAW data, as the ground state did."}, "notes": ["The gradients are for atoms at rest. Vzz is the tensor's principal value of largest size. A coupling is the size of eQVzz/h, for the isotope's tabulated quadrupole moment Q (Stone, IAEA, INDC(NDS)-0833, 2021). A site's number counts its element's sites in the structure's order.", "Spin–orbit coupling is left out, which can move the gradients at and beside Au. In our tests it moved some heavy elements' by next to nothing, and Bi's in Bi₂Se₃ by over half.", "The gradients are those of the magnetic state, whose order, uneven filling of the orbitals or slight distortion can give a site a gradient or an asymmetry that the structure's symmetry forbids. Where it makes a site's atoms differ, the largest is given. An NQR line leaves out the hyperfine field of that order, which would split it.", "The remaining notes are on the crystal's structure and ground state.", "r²SCAN can give a metal moments that are too large, or that the real one lacks, and can choose the wrong order."], "caution": "Some of these results are doubtful; see the notes after them.", "structure": {"cell": {"a": 4.004, "c": 16.534}, "sites": [["Ti", "2a", 0, 0, 0], ["Ti", "8g", 0, 0.5, 0.128], ["Au", "2b", 0, 0, 0.5], ["Al", "4e", 0, 0, 0.2497]], "relaxed_in": "r²SCAN", "starting_structure": "a calculated one from the Alexandria database"}, "values": {"sites": {"Ti1": {"Vzz_1e21_V_per_m2": -1.93, "asymmetry": 0.0, "isotope": "49Ti", "quadrupole_coupling_size_MHz": 11.5, "highest_NQR_line_MHz": 2.47}, "Ti2": {"Vzz_1e21_V_per_m2": -1.4, "asymmetry": 0.56, "isotope": "49Ti", "quadrupole_coupling_size_MHz": 8.38, "highest_NQR_line_MHz": 1.74}, "Au": {"Vzz_1e21_V_per_m2": 4.1, "asymmetry": 0.0, "Vzz_axis": "along c", "isotope": "197Au", "quadrupole_coupling_size_MHz": 54.3, "highest_NQR_line_MHz": 27.1}, "Al": {"Vzz_1e21_V_per_m2": -2.3, "asymmetry": 0.0, "isotope": "27Al", "quadrupole_coupling_size_MHz": 8.17, "highest_NQR_line_MHz": 2.45}}}, "ground_state": {"method": "r²SCAN", "program": "dft", "energy_above_hull_meV_per_atom": 65, "magnetic_order": "antiferromagnetic", "kind_of_order_is_decided_in_this_method": false}, "notes_on_the_results": {"notes": ["By Löwdin's projections in the DFT code, Au's d orbitals hold 9.48 electrons, and dxy + dx²−y² − (dxz + dyz)/2 − dz² is −0.01, with z along the axis of Vzz. These counts move charge from anions to cations, so they compare only between sites with like neighbours, and to about 0.03 electron. A positive imbalance makes Vzz more positive, but uneven p orbitals, which aren't counted, often outweigh it.", "The gradient at Au is less sure than the known error says. Those of linear gold(I) were 11 to 38% too small, and those of square-planar gold(III) up to 1.9 mm/s off, most of all where the measured one is near zero.", "At Ti1, Ti2 and Al, a coarser mesh of k-points may change the gradient by up to a quarter, or by 0.04 × 10²¹ V/m² where it is small.", "The remaining notes are on the crystal's structure and ground state.", "The magnetic order is undecided, since the lowest states are too close to rank with confidence."]}, "run_times": {"this_property": ["r²SCAN single point with electric field gradients (16 atoms, 726 k-points, spin-polarised): 2.0 min on 4 vCPUs (Intel Xeon).", "r²SCAN single point with electric field gradients on a coarser k-mesh as a check (16 atoms, 324 k-points, spin-polarised): 3.1 min on 4 vCPUs (Intel Xeon).", "r²SCAN single point (16 atoms, 392 k-points, spin-polarised): 58 s on 16 vCPUs (AMD EPYC).", "Together these used 36 vCPU-minutes."]}}